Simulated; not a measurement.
{"defect": "a vacancy of N", "place": "0.7 Å into the GaN from interface 2, the N face, (000-1), of GaN under SiO₂", "stack": "SiO₂ on the polar faces of GaN", "series": ["the N vacancy in a stack of SiO₂ on the polar faces of GaN, by its depth at interface 2, the N face, (000-1), of GaN under SiO₂"], "model": "The clean cell has 266 atoms and is 11.5 × 11.5 Å in the plane. It repeats 12 Å of GaN and 13 Å of amorphous SiO₂, with no vacuum. In the plane the GaN has r²SCAN's lattice constant (a = 3.184 Å). The film is one small, fully bonded network of about 2.3 g/cm³, which stands in for the glass. Interface 1 has 12 Ga–O bonds to the film. Interface 2 has seven N–Si and four N–Ga bonds to the film, with four Ga atoms in the film beside it. Both faces' bonding was chosen by counting electrons, to fill every bond and to offset the crystal's polarisation. The cell has one threefold Ga atom and three threefold O atoms. The cell is one of 48 networks that were annealed by switching bonds under a model of springs, with six H atoms on chosen sorts of site. The learned potential PET-MAD relaxed the lowest, and r²SCAN chose among eight for a low energy, a clean gap, a small field in the channel and a usual density. The cell was aged until 47 anneals and pushes with PET-MAD proposed nothing that r²SCAN put 0.01 eV lower. r²SCAN then relaxed its atoms and its period. A real interface has many local structures, and this is only one.", "method": "Plane-wave PAW DFT in our DFT code, with waves that fade out about a cutoff of 510 eV and end at 561, the one k-point (¼, ¼, ¼) and 0.01 eV of Gaussian smearing. The meta-GGA r²SCAN and the screened hybrid HSE06 each relaxed all the atoms, at a fixed lattice. The learned potential PET-MAD, which knows no charge, relaxed 118 starts near this site and proposed 31 forms. Rough neutral single points, and then the relaxed states' orbitals, suggested which charges could be stable with the Fermi level between about -1.1 and 4.8 eV on HSE06's scale below. No charge past ±4 was tried, nor past ±2 in a cell that differs from the clean one only by an O atom or an added H. r²SCAN relaxed the likeliest forms, and some that were built by rule, with the charge +3, +2, +1, 0, −1, −2, −3 or −4. In each charge that it held, it also relaxed any new form among the lowest two that another learned potential found from those forms and 32 or more distortions. That search had two rounds, whose starts and forms are counted together, repeats included. The second had more and other distortions, and handed up to twice as many forms to r²SCAN. HSE06 relaxed the lowest of them and further starts, with the charge +3, +2, +1, 0, −1 or −2. Each charge's lowest state was then solved again, in every functional, with a free spin and a search for lower electronic states. A charge counts only if it stays at the defect. Its periodic images are removed by this study's own solution of Komsa and Pasquarello's model, with a Gaussian charge and a fitted dipole between layers of calculated permittivity, lined up at the far atoms. As a check, HSE06 relaxed each state again in a cell of twice the area, without that search. A layer's band edges are calculated apart, in the same functional on a k-mesh, and lined up by the potential at its inner atoms. They are the bulk material's, and lack a thin layer's confinement, though a monolayer's are those of the lone sheet. A crystal's have r²SCAN's shift from spin–orbit coupling, which nothing else has, and a glass's lie in the tails of its bands. No energy has vibrations or temperature.", "known_errors": "Against 10 measured levels of dangling bonds at Si and SiC under SiO₂, HSE06 was 0.58 eV off on average (28% of the gap). That failed our check, as it did no better between like cases than predicting no change. On Si its +1/0 levels were on average 0.31 eV too low (28%), and its 0/−1 levels 0.13 eV too high (12%). On SiC those of a C adatom over a second-layer C, which may not be the measured centre, were 2.01 eV too high (62%). On the hollow site, which was tried afterwards, its +1/0 level was 0.43 eV too low (13%), and its 0/−1 level 0.92 eV too high (28%). Against 46 measured levels of main-group defects in bulk crystals, placed in the middle of such stacks' channels, HSE06 gave a value for 43, and was 0.13 eV off on average (7% of the gap). That missed our marks, but beat predicting no change between like cases. Against 24 measured levels of transition metals placed likewise, HSE06 was 0.18 eV off on average (13% of the gap). That passed our check. Against 9 measured levels in insulators, which are less surely assigned, HSE06 gave a value for 7, and was 0.54 eV off on average (8% of the insulator's calculated gap), mostly too low. That missed our marks, but beat predicting no change between like cases. Against 36 measured valence offsets at insulators, HSE06 was 0.73 eV off on average (36% of their size), mostly too low. That missed our marks, but beat predicting no change between like cases. HSE06's isotropic hyperfine couplings were a median of 22% from 9 measured ones. That missed our marks, but beat predicting no change between like cases. This stack's HSE06 barrier for holes from GaN into amorphous SiO₂, at its (0001) face, is 1.16 eV (53%) under the median of 4 laboratories' measurements, which span 1.4 eV. This stack's HSE06 barrier for holes from GaN into amorphous SiO₂, at its (000-1) face, is 1.60 eV (60%) under the median of 2 laboratories' measurements, which span 1.1 eV. This stack's HSE06 barrier for electrons from GaN into amorphous SiO₂, at its (0001) face, is 0.31 eV (11%) over one laboratory's measurement. This stack's HSE06 barrier for electrons from GaN into amorphous SiO₂, at its (000-1) face, is 1.10 eV (52%) over one laboratory's measurement. A 4×4 k-mesh moved r²SCAN's formation energies of seven defects by up to 0.03 eV (about 1%) in a stack on Si that is 12 Å wide, and a Si vacancy's by 0.18 eV (about 5%) in one of 11 Å. The search for forms had one round unless the method says two, and it can miss a lower one, above all in a glass. After one round, a harder search put some charge over 0.1 eV lower in r²SCAN in 18 of 70 random defects, by 0.55 eV on average (19% of those formation energies) and up to 1.3. After two, a third round did so in 8 of 50 others, by 0.47 eV on average (23% of those formation energies) and up to 1.0. A state with fewer than two unpaired electrons had our DFT code's light search for lower electronic states, and its standard one lowered none of 180 such states. In 139 defects, VASP's r²SCAN levels on the same structures differed by 0.02 eV on average (0.8% of the first layer's HSE06 gap).", "notes": ["In HSE06's charge +3, +2 and +1 a neighbouring O has moved into the vacant site and left its own, which makes another defect. So a level between such a charge and another joins two different defects.", "In HSE06 these atoms have left their sites in the clean stack, by up to 1.8 Å: in charge +3, O255. The energies and levels of such a charge include that rearrangement.", "In charge 0 the atoms ended in different forms in HSE06 and r²SCAN, so part of their difference is one of structure.", "At a level outside the gap of GaN, one of the two charges would in time give its carrier to those bands. It stays at the defect here, since this thin cell's gap is wider or its own atoms hold it."], "conventions": "Edges, levels and orbitals count from each functional's own valence edge of GaN, where that layer comes nearest to the defect. A formation energy has the Fermi level there, and exchanges atoms with N₂ molecules. Atoms keep their numbers in the clean stack. The near atoms' places count from the defect's centre, with z across the layers. Each is at its periodic image nearest that, so a bond may cross the cell's edge. An IAO charge is an atom's charge in our DFT code's intrinsic atomic orbitals. A distortion includes any shift of whole layers against each other, which so small a cell can exaggerate.", "the_site_in_the_clean_stack_in_HSE06": {"atoms": [{"atom": "N11", "bonds_angstrom": ["Si 1.778", "Ga 1.964", "Ga 1.970", "Ga 1.976"], "bond_angles_degrees": [104.4, 105.5, 109.2, 110.3, 112.9, 114.6], "iao_charge": -0.92}], "distances_between_its_neighbours_angstrom": [2.96, 2.99, 3.15, 3.22, 3.23, 3.28]}, "band_edges_eV": {"HSE06": {"GaN": {"valence": 0.0, "conduction": 3.21}, "amorphous SiO₂": {"valence": -1.06, "conduction": 6.41}}, "HISS": {"GaN": {"valence": 0.0, "conduction": 4.06}, "amorphous SiO₂": {"valence": -1.29, "conduction": 7.25}}, "TASK": {"GaN": {"valence": 0.0, "conduction": 3.11}, "amorphous SiO₂": {"valence": -0.89, "conduction": 7.61}}, "r²SCAN": {"GaN": {"valence": 0.0, "conduction": 2.36}, "amorphous SiO₂": {"valence": -0.76, "conduction": 5.6}}, "G₀W₀ from HSE06, in the bulk crystal, on HSE06's scale, with no like correction to the defect's levels": {"known_error": "G₀W₀'s edges aren't shown to be better than the hybrids'. It has no vertex terms or vibrations, its gap of Si is 1.41 eV, or 26% over the 1.12 measured at room temperature, and a start from r²SCAN made seven crystals' gaps 6 to 15% narrower.", "GaN": {"valence": -0.8, "conduction": 3.11}}}, "lowest held charges as the Fermi level rises through the gap of GaN": {"HSE06": ["+3", "+1"], "HISS": ["+3", "+1"], "TASK": ["+3", "+1"], "r²SCAN": ["+3", "+1"]}, "charge_transition_levels": [{"charges": "+3/+2", "eV": {"HSE06": 2.23, "HISS": 2.6, "TASK": 2.0, "r²SCAN": 1.6}, "against GaN": {"in the gap": ["HSE06", "HISS", "TASK", "r²SCAN"]}, "in_HSE06": {"both_charges_can_be_the_lowest": false, "mass_weighted_distortion_angstrom_root_u": 6.1, "note": "The two charges differ in their bonds, so the distortion and any relaxation energy include that rebonding, which may have a barrier.", "from the edges of GaN, eV": {"over_valence": 2.23, "under_conduction": 0.98}, "from the edges of amorphous SiO₂, eV": {"over_valence": 3.29, "under_conduction": 4.18}, "at the fixed atoms of charge +2": {"vertical_level_eV": -0.14, "relaxation_energy_eV": 2.37}, "eV in a cell of twice the area": 2.31}}, {"charges": "+3/+1", "eV": {"HSE06": 1.27, "HISS": 1.56, "TASK": 0.99, "r²SCAN": 0.7}, "against GaN": {"in the gap": ["HSE06", "HISS", "TASK", "r²SCAN"]}, "in_HSE06": {"both_charges_can_be_the_lowest": true, "mass_weighted_distortion_angstrom_root_u": 12.4, "note": "The two charges differ in their bonds, so the distortion and any relaxation energy include that rebonding, which may have a barrier.", "from the edges of GaN, eV": {"over_valence": 1.27, "under_conduction": 1.94}, "from the edges of amorphous SiO₂, eV": {"over_valence": 2.32, "under_conduction": 5.15}, "eV in a cell of twice the area": 1.33}}, {"charges": "+2/+1", "eV": {"HSE06": 0.3, "HISS": 0.51, "TASK": -0.02, "r²SCAN": -0.19}, "against GaN": {"in the gap": ["HSE06", "HISS"], "under the valence edge": ["TASK", "r²SCAN"]}, "in_HSE06": {"both_charges_can_be_the_lowest": false, "mass_weighted_distortion_angstrom_root_u": 8.7, "note": "The two charges differ in their bonds, so the distortion and any relaxation energy include that rebonding, which may have a barrier.", "from the edges of GaN, eV": {"over_valence": 0.3, "under_conduction": 2.91}, "from the edges of amorphous SiO₂, eV": {"over_valence": 1.36, "under_conduction": 6.11}, "at the fixed atoms of charge +2": {"vertical_level_eV": 2.74, "relaxation_energy_eV": 2.44}, "eV in a cell of twice the area": 0.34}}, {"charges": "+1/0", "eV": {"HSE06": 4.38, "HISS": 4.85, "TASK": 4.03, "r²SCAN": 3.72}, "against GaN": {"over the conduction edge": ["HSE06", "HISS", "TASK", "r²SCAN"]}, "in_HSE06": {"both_charges_can_be_the_lowest": false, "mass_weighted_distortion_angstrom_root_u": 10.0, "note": "The two charges differ in their bonds, so the distortion and any relaxation energy include that rebonding, which may have a barrier.", "from the edges of GaN, eV": {"over_valence": 4.38, "under_conduction": -1.16}, "from the edges of amorphous SiO₂, eV": {"over_valence": 5.43, "under_conduction": 2.04}, "at the fixed atoms of charge 0": {"vertical_level_eV": 1.67, "relaxation_energy_eV": 2.7}, "eV in a cell of twice the area": 4.4}}, {"charges": "+1/−1", "eV": {"HSE06": 3.61, "HISS": 4.07, "TASK": 3.25, "r²SCAN": 3.02}, "against GaN": {"over the conduction edge": ["HSE06", "HISS", "TASK", "r²SCAN"]}, "in_HSE06": {"both_charges_can_be_the_lowest": true, "mass_weighted_distortion_angstrom_root_u": 12.2, "note": "The two charges differ in their bonds, so the distortion and any relaxation energy include that rebonding, which may have a barrier.", "from the edges of GaN, eV": {"over_valence": 3.61, "under_conduction": -0.4}, "from the edges of amorphous SiO₂, eV": {"over_valence": 4.67, "under_conduction": 2.8}, "eV in a cell of twice the area": 3.61}}, {"charges": "0/−1", "eV": {"HSE06": 2.85, "HISS": 3.3, "TASK": 2.46, "r²SCAN": 2.32}, "against GaN": {"in the gap": ["HSE06", "HISS", "TASK", "r²SCAN"]}, "in_HSE06": {"both_charges_can_be_the_lowest": false, "mass_weighted_distortion_angstrom_root_u": 5.1, "note": "The two charges differ in their bonds, so the distortion and any relaxation energy include that rebonding, which may have a barrier.", "from the edges of GaN, eV": {"over_valence": 2.85, "under_conduction": 0.36}, "from the edges of amorphous SiO₂, eV": {"over_valence": 3.91, "under_conduction": 3.56}, "at the fixed atoms of charge 0": {"vertical_level_eV": 3.75, "relaxation_energy_eV": 0.9}, "at the fixed atoms of charge −1": {"vertical_level_eV": 1.86, "relaxation_energy_eV": 0.99}, "eV in a cell of twice the area": 2.82}}], "U = E(q+1) + E(q−1) − 2E(q), in eV, by q": {"+2": {"HSE06": -1.93, "HISS": -2.09, "TASK": -2.02, "r²SCAN": -1.8}, "+1": {"HSE06": 4.07, "HISS": 4.34, "TASK": 4.05, "r²SCAN": 3.91}, "0": {"HSE06": -1.52, "HISS": -1.55, "TASK": -1.57, "r²SCAN": -1.4}}, "charge_states": [{"charge": "+3", "formation_energy_eV": {"HSE06": -2.55, "HISS": -3.14, "r²SCAN": -0.7}, "in_HSE06": {"net_spin_moment_mu_B": 0, "atoms": [{"atom": "Si206", "bonds_angstrom": {"O251": 1.587, "O246": 1.592, "O255": 1.646, "O160": 1.707}, "bond_angles_degrees": [100.0, 104.1, 104.9, 109.2, 113.8, 123.9], "iao_charge": 1.81, "iao_charge_in_the_clean_stack": 1.72}, {"atom": "Ga24", "bonds_angstrom": {"N12": 1.913, "N39": 1.918, "N6": 1.941, "O160": 2.228}, "bond_angles_degrees": [100.2, 103.4, 107.6, 111.0, 112.7, 119.8], "iao_charge": 0.89, "iao_charge_in_the_clean_stack": 0.84}, {"atom": "Ga27", "bonds_angstrom": {"N42": 1.892, "N14": 1.911, "O160": 1.997, "N13": 1.999}, "bond_angles_degrees": [101.7, 102.6, 106.6, 109.5, 114.4, 119.8], "iao_charge": 0.91, "iao_charge_in_the_clean_stack": 0.86}, {"atom": "Ga23", "bonds_angstrom": {"N38": 1.884, "N5": 1.905, "N8": 1.918, "O160": 2.146}, "bond_angles_degrees": [102.1, 105.6, 106.8, 111.0, 114.9, 115.1], "iao_charge": 0.9, "iao_charge_in_the_clean_stack": 0.85}, {"atom": "Ga157", "bonds_angstrom": {"O158": 1.76, "O159": 1.83, "N12": 1.949, "O255": 2.068}, "bond_angles_degrees": [77.6, 98.5, 103.2, 104.2, 115.5, 139.9], "iao_charge": 1.12, "iao_charge_in_the_clean_stack": 1.11}, {"atom": "O160", "bonds_angstrom": {"Si206": 1.707, "Ga27": 1.997, "Ga23": 2.146, "Ga24": 2.228}, "bond_angles_degrees": [106.3, 107.0, 108.1, 109.7, 111.5, 114.2], "iao_charge": -0.76, "iao_charge_in_the_clean_stack": -0.87}, {"atom": "Si192", "bonds_angstrom": {"O253": 1.584, "O251": 1.612, "O172": 1.699, "N13": 1.787}, "bond_angles_degrees": [96.7, 106.7, 109.9, 112.2, 113.7, 116.1], "iao_charge": 1.72, "iao_charge_in_the_clean_stack": 1.73}, {"atom": "O255", "bonds_angstrom": {"Si206": 1.646, "Si208": 1.831, "Ga157": 2.068}, "bond_angles_degrees": [85.6, 122.4, 138.0], "iao_charge": -0.81, "iao_charge_in_the_clean_stack": -0.91}], "distances_across_the_defect_angstrom": {"Si206–Ga27": 3.03, "Si206–Ga24": 3.17, "Si206–Ga23": 3.19, "Ga27–Ga23": 3.36, "Ga24–Ga23": 3.52, "Ga24–Ga27": 3.55}, "new_bonds_angstrom": {"Ga23–O160": 2.15, "Ga24–O160": 2.23, "Ga27–O160": 2.0, "Ga157–O255": 2.07, "O172–Si192": 1.7, "Si206–O255": 1.65}, "broken_bonds_angstrom": {"Ga157–O160": 3.81, "Si192–O255": 3.55}, "largest_move_of_a_host_atom_angstrom": {"within 5 Å": 2.73, "beyond": 0.42}, "included_correction_for_periodic_images_eV": 1.25, "near_atoms_angstrom": {"O160": [0.15, 0.01, -0.03], "Si206": [0.18, 0.04, -1.74], "Ga23": [-0.39, -1.93, 0.71], "Ga24": [-1.46, 1.42, 0.59], "Ga27": [1.96, 0.47, 0.68], "O246": [-1.31, -0.45, -2.05], "O255": [0.75, 1.53, -2.13], "O251": [1.3, -0.96, -2.26], "N5": [-2.1, -2.2, -0.08], "N39": [-1.31, 1.28, 2.5], "N38": [-0.39, -1.77, 2.59], "N14": [2.22, 2.25, 0.04], "N42": [1.81, 0.48, 2.56], "N12": [-0.86, 3.1, -0.08], "N6": [-3.1, 0.86, -0.28], "N13": [3.11, -0.9, -0.22], "Ga56": [0.02, 0.02, 3.24], "N8": [0.9, -3.17, 0.01], "Si192": [2.83, -1.34, -1.93], "Si208": [2.16, 2.61, -1.67], "Ga157": [-0.4, 3.24, -1.97], "O159": [1.3, 3.91, -1.94], "O172": [2.66, -3.02, -2.14], "O253": [3.87, -0.78, -2.97], "O158": [-1.07, 3.85, -3.48]}}, "change of HSE06's formation energy in a cell of twice the area, eV": -0.15, "higher_forms_without_the_electronic_search": {"r²SCAN": [{"eV_higher": 1.1, "net_spin_moment_mu_B": 0, "new_bonds_angstrom": {"Ga23–O246": 2.11, "Ga24–O246": 2.21, "Ga27–O246": 2.05, "O172–Si192": 1.73, "Si206–O255": 1.63}, "broken_bonds_angstrom": {"Si192–O255": 2.39, "Si209–O246": 3.79}}, {"eV_higher": 2.79, "net_spin_moment_mu_B": 0, "new_bonds_angstrom": {"Ga23–O160": 1.94, "Ga24–O160": 1.96, "Ga27–O160": 1.95, "O170–Si206": 1.62}, "broken_bonds_angstrom": {"Ga157–O160": 3.92, "O160–Si206": 2.96}}]}}, {"charge": "+2", "formation_energy_eV": {"HSE06": -0.32, "HISS": -0.54, "r²SCAN": 0.9}, "in_HSE06": {"net_spin_moment_mu_B": 1, "atoms": [{"atom": "Si206", "bonds_angstrom": {"O246": 1.632, "O251": 1.655, "O255": 1.682, "O160": 1.763}, "bond_angles_degrees": [89.1, 96.6, 99.0, 103.5, 104.3, 155.1], "iao_charge": 1.61, "iao_charge_in_the_clean_stack": 1.72}, {"atom": "Ga24", "bonds_angstrom": {"N12": 1.898, "N39": 1.942, "N6": 1.955, "O160": 2.138}, "bond_angles_degrees": [101.3, 105.6, 109.5, 110.5, 110.8, 118.1], "iao_charge": 0.88, "iao_charge_in_the_clean_stack": 0.84}, {"atom": "Ga27", "bonds_angstrom": {"N14": 1.903, "N42": 1.909, "O160": 1.99, "N13": 1.995}, "bond_angles_degrees": [101.8, 105.5, 106.0, 107.9, 115.3, 118.9], "iao_charge": 0.91, "iao_charge_in_the_clean_stack": 0.86}, {"atom": "Ga23", "bonds_angstrom": {"N38": 1.899, "N5": 1.91, "N8": 1.916, "O160": 2.132}, "bond_angles_degrees": [103.3, 105.5, 108.9, 111.4, 113.4, 113.5], "iao_charge": 0.9, "iao_charge_in_the_clean_stack": 0.85}, {"atom": "Ga157", "bonds_angstrom": {"O158": 1.782, "O159": 1.837, "N12": 2.017}, "bond_angles_degrees": [96.1, 98.2, 132.4], "iao_charge": 0.87, "iao_charge_in_the_clean_stack": 1.11}, {"atom": "O160", "bonds_angstrom": {"Si206": 1.763, "Ga27": 1.99, "Ga23": 2.132, "Ga24": 2.138}, "bond_angles_degrees": [107.0, 107.2, 107.6, 108.3, 111.3, 115.4], "iao_charge": -0.74, "iao_charge_in_the_clean_stack": -0.87}, {"atom": "Si192", "bonds_angstrom": {"O253": 1.59, "O251": 1.628, "O172": 1.711, "N13": 1.802}, "bond_angles_degrees": [90.7, 106.7, 108.6, 111.4, 114.4, 122.3], "iao_charge": 1.71, "iao_charge_in_the_clean_stack": 1.73}, {"atom": "O255", "bonds_angstrom": {"Si208": 1.66, "Si206": 1.682}, "bond_angles_degrees": [140.8], "iao_charge": -0.87, "iao_charge_in_the_clean_stack": -0.91}], "distances_across_the_defect_angstrom": {"Si206–Ga27": 3.02, "Si206–Ga24": 3.14, "Si206–Ga23": 3.22, "Ga27–Ga23": 3.34, "Ga24–Ga23": 3.45, "Ga24–Ga27": 3.49}, "new_bonds_angstrom": {"Ga23–O160": 2.13, "Ga24–O160": 2.14, "Ga27–O160": 1.99, "O172–Si192": 1.71, "Si206–O255": 1.68}, "broken_bonds_angstrom": {"Ga157–O160": 3.54, "Si192–O255": 2.66}, "largest_move_of_a_host_atom_angstrom": {"within 5 Å": 2.73, "beyond": 0.32}, "hirshfeld_spins": {"Ga157": 0.3, "Si206": 0.23, "O255": 0.1, "N12": 0.08}, "hyperfine_couplings_MHz": [{"atom": "Ga157", "isotope": "Ga-69", "isotropic": 1356.0, "principal_values": [1280.5, 1285.4, 1501.9]}, {"atom": "Si206", "isotope": "Si-29", "isotropic": -189.5, "principal_values": [-222.3, -173.9, -172.3]}, {"atom": "O255", "isotope": "O-17", "isotropic": -69.2, "principal_values": [-104.5, -51.9, -51.2]}, {"atom": "O246", "isotope": "O-17", "isotropic": -74.8, "principal_values": [-88.1, -68.6, -67.6]}], "localised_orbitals": [{"eV": 0.28, "spin": "up", "filling": 1.0, "share_on_the_near_atoms": 0.53, "largest_shares": {"Ga157": 0.27, "Si206": 0.19, "O255": 0.12, "N12": 0.09}}, {"eV": 2.4, "spin": "down", "filling": 0.0, "share_on_the_near_atoms": 0.49, "largest_shares": {"Ga157": 0.27, "Si206": 0.16, "O255": 0.09, "N12": 0.08}}], "included_correction_for_periodic_images_eV": 0.56, "near_atoms_angstrom": {"O160": [0.14, 0.05, -0.01], "Si206": [0.22, 0.1, -1.77], "Ga23": [-0.38, -1.89, 0.69], "Ga24": [-1.42, 1.39, 0.58], "Ga27": [1.95, 0.5, 0.67], "O246": [-1.28, -0.5, -2.04], "O251": [1.11, -1.25, -2.15], "O255": [1.56, 1.05, -2.11], "N5": [-2.11, -2.18, -0.06], "N39": [-1.3, 1.28, 2.51], "N38": [-0.39, -1.76, 2.59], "N42": [1.81, 0.5, 2.57], "N13": [3.08, -0.89, -0.22], "N6": [-3.1, 0.86, -0.27], "N12": [-0.88, 3.11, -0.03], "N14": [2.28, 2.29, 0.11], "Ga56": [0.03, 0.03, 3.24], "N8": [0.89, -3.15, 0.02], "Ga157": [-0.51, 2.91, -2.0], "Si192": [2.71, -1.34, -1.92], "Si208": [2.27, 2.48, -1.66], "O159": [1.19, 3.61, -1.95], "O172": [2.67, -3.04, -2.13], "O253": [3.76, -0.78, -2.99], "O158": [-1.1, 3.8, -3.43]}}, "change of HSE06's formation energy in a cell of twice the area, eV": -0.07, "higher_forms_without_the_electronic_search": {"HSE06": [{"eV_higher": 0.52, "net_spin_moment_mu_B": 1, "new_bonds_angstrom": {"Ga23–O160": 2.14, "Ga24–O160": 2.18, "Ga27–O160": 1.98, "Ga157–O255": 2.08, "O172–Si192": 1.69, "Si206–O255": 1.65}, "broken_bonds_angstrom": {"Ga157–O160": 3.76, "Si192–O255": 3.55}}], "r²SCAN": [{"eV_higher": 0.23, "net_spin_moment_mu_B": 1, "new_bonds_angstrom": {"Ga23–O160": 1.92, "Ga24–O160": 1.91, "Ga27–O160": 1.91, "O170–Si206": 1.74}, "broken_bonds_angstrom": {"Ga157–O160": 3.95, "O160–Si206": 3.51}}, {"eV_higher": 0.31, "net_spin_moment_mu_B": 1, "new_bonds_angstrom": {"Ga23–O160": 2.2, "Ga24–O160": 2.08, "Ga27–O160": 2.09}, "broken_bonds_angstrom": {"Ga157–O160": 3.57}}, {"eV_higher": 1.34, "net_spin_moment_mu_B": 1, "new_bonds_angstrom": {"Ga23–Si206": 2.5, "Ga24–O160": 1.97, "Ga27–O160": 2.03}, "broken_bonds_angstrom": {"Ga157–O160": 3.33}}]}}, {"charge": "+1", "formation_energy_eV": {"HSE06": -0.02, "HISS": -0.03, "r²SCAN": 0.71}, "in_HSE06": {"net_spin_moment_mu_B": 0, "atoms": [{"atom": "Si206", "bonds_angstrom": {"O246": 1.621, "O251": 1.651, "O160": 1.813, "Ga157": 2.494}, "bond_angles_degrees": [98.0, 99.5, 101.0, 106.2, 112.7, 133.0], "iao_charge": 1.31, "iao_charge_in_the_clean_stack": 1.72}, {"atom": "Ga24", "bonds_angstrom": {"N12": 1.89, "N39": 1.938, "N6": 1.964, "O160": 2.064}, "bond_angles_degrees": [103.0, 104.5, 106.6, 110.9, 112.8, 117.7], "iao_charge": 0.87, "iao_charge_in_the_clean_stack": 0.84}, {"atom": "Ga27", "bonds_angstrom": {"N42": 1.909, "N14": 1.909, "N13": 1.967, "O160": 2.069}, "bond_angles_degrees": [101.6, 105.2, 108.3, 110.4, 113.3, 117.4], "iao_charge": 0.91, "iao_charge_in_the_clean_stack": 0.86}, {"atom": "Ga23", "bonds_angstrom": {"N8": 1.892, "N38": 1.913, "N5": 1.915, "O160": 2.096}, "bond_angles_degrees": [104.0, 104.8, 110.8, 111.3, 111.9, 113.4], "iao_charge": 0.9, "iao_charge_in_the_clean_stack": 0.85}, {"atom": "Ga157", "bonds_angstrom": {"O158": 1.798, "O159": 1.838, "N12": 2.149, "Si206": 2.494}, "bond_angles_degrees": [94.6, 95.5, 96.8, 112.5, 118.3, 133.4], "iao_charge": 0.79, "iao_charge_in_the_clean_stack": 1.11}, {"atom": "O160", "bonds_angstrom": {"Si206": 1.813, "Ga24": 2.064, "Ga27": 2.069, "Ga23": 2.096}, "bond_angles_degrees": [101.8, 108.5, 110.0, 111.3, 111.7, 113.4], "iao_charge": -0.74, "iao_charge_in_the_clean_stack": -0.87}], "distances_across_the_defect_angstrom": {"Si206–Ga24": 3.01, "Si206–Ga23": 3.21, "Si206–Ga27": 3.25, "Ga27–Ga23": 3.38, "Ga24–Ga27": 3.42, "Ga24–Ga23": 3.43}, "new_bonds_angstrom": {"Ga23–O160": 2.1, "Ga24–O160": 2.06, "Ga27–O160": 2.07, "Ga157–Si206": 2.49}, "broken_bonds_angstrom": {"Ga157–O160": 3.32}, "largest_move_of_a_host_atom_angstrom": {"within 5 Å": 2.75, "beyond": 0.23}, "included_correction_for_periodic_images_eV": 0.14, "near_atoms_angstrom": {"O160": [0.0, 0.06, 0.01], "Si206": [-0.16, 0.13, -1.8], "Ga23": [-0.43, -1.88, 0.69], "Ga27": [1.88, 0.59, 0.68], "Ga24": [-1.44, 1.4, 0.62], "O251": [1.01, -0.97, -2.18], "O246": [-1.58, -0.63, -2.01], "N13": [3.01, -0.77, -0.19], "N5": [-2.18, -2.23, 0.0], "N38": [-0.43, -1.74, 2.6], "N39": [-1.33, 1.3, 2.55], "N42": [1.77, 0.54, 2.59], "N12": [-0.85, 3.07, -0.06], "N8": [0.84, -3.12, 0.03], "N6": [-3.12, 0.86, -0.23], "Ga56": [0.0, 0.04, 3.25], "O255": [2.34, 1.0, -2.04], "Si192": [2.6, -0.59, -1.93], "N14": [2.3, 2.37, 0.15], "Ga157": [-0.34, 2.6, -2.09], "O159": [1.3, 3.43, -2.05], "O158": [-1.0, 3.65, -3.39]}}, "change of HSE06's formation energy in a cell of twice the area, eV": -0.02, "higher_forms_without_the_electronic_search": {"r²SCAN": [{"eV_higher": 0.88, "net_spin_moment_mu_B": 0, "new_bonds_angstrom": {"Ga23–O160": 2.04, "Ga24–O160": 2.07, "Ga27–O160": 2.07, "Ga157–O246": 1.8, "Si206–Si209": 2.37}, "broken_bonds_angstrom": {"Ga157–O160": 3.69, "Si209–O246": 3.55}}, {"eV_higher": 1.22, "net_spin_moment_mu_B": 0, "new_bonds_angstrom": {"Ga23–O160": 1.91, "Ga24–O160": 1.91, "Ga27–O160": 1.9, "Ga157–O249": 2.11, "Ga169–O251": 2.23, "O170–Si206": 1.81, "Si179–O246": 1.8}, "broken_bonds_angstrom": {"Ga157–O160": 3.96, "O160–Si206": 3.65}}, {"eV_higher": 1.75, "net_spin_moment_mu_B": 0, "new_bonds_angstrom": {"Ga23–Si206": 2.46, "Ga24–O160": 2.06}}, {"eV_higher": 1.96, "net_spin_moment_mu_B": 0, "new_bonds_angstrom": {"Ga23–Si206": 2.31, "Ga24–O160": 1.96, "Ga27–O160": 2.09}, "broken_bonds_angstrom": {"Ga157–O160": 2.81}}]}}, {"charge": "0", "formation_energy_eV": {"HSE06": 4.36, "HISS": 4.82, "r²SCAN": 4.43}, "in_HSE06": {"net_spin_moment_mu_B": 1, "atoms": [{"atom": "Si206", "bonds_angstrom": {"O160": 1.605, "O246": 1.63, "O251": 1.631, "Ga23": 2.466}, "bond_angles_degrees": [99.4, 100.8, 103.6, 116.5, 116.8, 119.0], "iao_charge": 1.46, "iao_charge_in_the_clean_stack": 1.72}, {"atom": "Ga24", "bonds_angstrom": {"N12": 1.924, "N6": 2.001, "N39": 2.028, "O160": 2.122}, "bond_angles_degrees": [78.5, 91.3, 106.6, 109.5, 113.6, 153.3], "iao_charge": 0.8, "iao_charge_in_the_clean_stack": 0.84}, {"atom": "Ga27", "bonds_angstrom": {"N42": 1.95, "N14": 1.956, "N13": 2.056}, "bond_angles_degrees": [106.7, 106.9, 113.0], "iao_charge": 0.59, "iao_charge_in_the_clean_stack": 0.86}, {"atom": "Ga23", "bonds_angstrom": {"N8": 1.947, "N38": 1.995, "N5": 1.997, "Si206": 2.466}, "bond_angles_degrees": [87.8, 98.0, 105.8, 106.2, 109.4, 146.0], "iao_charge": 0.46, "iao_charge_in_the_clean_stack": 0.85}], "distances_across_the_defect_angstrom": {"Si206–Ga23": 2.47, "Si206–Ga24": 2.9, "Ga24–Ga27": 3.13, "Si206–Ga27": 3.2, "Ga27–Ga23": 3.2, "Ga24–Ga23": 3.3}, "new_bonds_angstrom": {"Ga23–Si206": 2.47, "Ga24–O160": 2.12}, "largest_move_of_a_host_atom_angstrom": {"within 5 Å": 1.04, "beyond": 0.22}, "hirshfeld_spins": {"Ga27": 0.29, "Si206": 0.12, "Ga24": 0.09, "Ga23": 0.07}, "hyperfine_couplings_MHz": [{"atom": "Ga27", "isotope": "Ga-69", "isotropic": 1956.2, "principal_values": [1881.4, 1884.8, 2102.3]}, {"atom": "Si206", "isotope": "Si-29", "isotropic": -212.2, "principal_values": [-244.0, -196.7, -195.9]}, {"atom": "Ga24", "isotope": "Ga-69", "isotropic": 201.3, "principal_values": [183.7, 185.5, 234.7]}, {"atom": "Ga23", "isotope": "Ga-69", "isotropic": 154.4, "principal_values": [127.0, 136.8, 199.4]}], "localised_orbitals": [{"eV": -0.06, "spin": "up", "filling": 1.0, "share_on_the_near_atoms": 0.57, "largest_shares": {"Ga23": 0.09, "Si206": 0.09, "N8": 0.07, "O160": 0.06}}, {"eV": 0.24, "spin": "down", "filling": 1.0, "share_on_the_near_atoms": 0.8, "largest_shares": {"Ga23": 0.17, "Si206": 0.15, "O160": 0.08, "N8": 0.07}}, {"eV": 2.06, "spin": "up", "filling": 1.0, "share_on_the_near_atoms": 0.82, "largest_shares": {"Ga27": 0.27, "Si206": 0.11, "Ga24": 0.08, "Ga23": 0.07}}, {"eV": 3.53, "spin": "down", "filling": 0.0, "share_on_the_near_atoms": 0.73, "largest_shares": {"Ga27": 0.23, "Si206": 0.1, "Ga24": 0.09, "Ga23": 0.07}}, {"eV": 4.4, "spin": "up", "filling": 0.0, "share_on_the_near_atoms": 0.66, "largest_shares": {"Ga24": 0.21, "Ga27": 0.09, "N39": 0.07, "Ga23": 0.06}}, {"eV": 4.56, "spin": "down", "filling": 0.0, "share_on_the_near_atoms": 0.48, "largest_shares": {"Ga24": 0.13, "Ga27": 0.07, "N39": 0.05, "Ga23": 0.05}}], "included_correction_for_periodic_images_eV": 0.0, "near_atoms_angstrom": {"Si206": [-0.32, -0.44, -1.52], "O160": [-0.4, 1.16, -1.42], "Ga23": [-0.43, -1.77, 0.55], "Ga27": [1.72, 0.6, 0.72], "Ga24": [-1.3, 1.42, 0.48], "O251": [1.02, -1.06, -2.21], "O246": [-1.74, -0.85, -2.19], "N13": [2.98, -0.75, -0.18], "N38": [-0.43, -1.73, 2.54], "N39": [-1.31, 1.31, 2.51], "N6": [-3.07, 0.83, -0.23], "Ga56": [0.0, 0.04, 3.21], "Si192": [2.56, -0.54, -1.91], "N5": [-2.28, -2.31, 0.01], "O255": [2.3, 1.02, -2.08], "N42": [1.8, 0.55, 2.66], "N8": [0.83, -3.16, 0.05], "N14": [2.31, 2.38, 0.17], "N12": [-0.84, 3.23, 0.03]}}, "change of HSE06's formation energy in a cell of twice the area, eV": 0.01, "higher_forms_without_the_electronic_search": {"HSE06": [{"eV_higher": 0.05, "net_spin_moment_mu_B": 1, "new_bonds_angstrom": {"Ga24–O160": 2.2}}], "r²SCAN": [{"eV_higher": 0.43, "net_spin_moment_mu_B": 1}]}}, {"charge": "−1", "formation_energy_eV": {"HSE06": 7.21, "HISS": 8.12, "r²SCAN": 6.75}, "in_HSE06": {"net_spin_moment_mu_B": 0, "atoms": [{"atom": "Si206", "bonds_angstrom": {"O160": 1.599, "O251": 1.653, "O246": 1.705, "Ga23": 2.426}, "bond_angles_degrees": [96.6, 99.2, 100.7, 112.2, 124.8, 125.0], "iao_charge": 1.39, "iao_charge_in_the_clean_stack": 1.72}, {"atom": "Ga24", "bonds_angstrom": {"N12": 1.965, "N39": 2.066, "N6": 2.102, "Ga27": 2.662}, "bond_angles_degrees": [93.7, 97.4, 103.0, 105.4, 107.0, 146.1], "iao_charge": 0.62, "iao_charge_in_the_clean_stack": 0.84}, {"atom": "Ga27", "bonds_angstrom": {"N14": 1.986, "N42": 1.987, "N13": 2.183, "Ga24": 2.662}, "bond_angles_degrees": [100.1, 100.6, 102.1, 105.8, 106.2, 138.6], "iao_charge": 0.49, "iao_charge_in_the_clean_stack": 0.86}, {"atom": "Ga23", "bonds_angstrom": {"N8": 1.948, "N5": 1.998, "N38": 2.052, "Si206": 2.426}, "bond_angles_degrees": [89.9, 100.8, 103.0, 104.1, 110.7, 145.9], "iao_charge": 0.47, "iao_charge_in_the_clean_stack": 0.85}], "distances_across_the_defect_angstrom": {"Si206–Ga23": 2.43, "Ga24–Ga27": 2.66, "Si206–Ga24": 2.88, "Ga24–Ga23": 3.15, "Ga27–Ga23": 3.17, "Si206–Ga27": 3.22}, "new_bonds_angstrom": {"Ga23–Si206": 2.43, "Ga24–Ga27": 2.66, "Si179–O246": 2.06}, "largest_move_of_a_host_atom_angstrom": {"within 5 Å": 0.85, "beyond": 0.27}, "localised_orbitals": [{"eV": 0.38, "spin": "both", "filling": 1.0, "share_on_the_near_atoms": 0.68, "largest_shares": {"Ga23": 0.11, "O160": 0.11, "Si206": 0.1, "N8": 0.06}}, {"eV": 2.25, "spin": "both", "filling": 1.0, "share_on_the_near_atoms": 0.8, "largest_shares": {"Ga27": 0.2, "Ga24": 0.13, "Si206": 0.12, "Ga23": 0.09}}, {"eV": 5.18, "spin": "both", "filling": 0.0, "share_on_the_near_atoms": 0.43, "largest_shares": {"Ga24": 0.1, "Ga27": 0.09, "N13": 0.05, "Ga136": 0.04}}], "included_correction_for_periodic_images_eV": 0.1, "near_atoms_angstrom": {"Si206": [-0.38, -0.47, -1.58], "Ga24": [-1.05, 1.32, 0.58], "Ga27": [1.53, 0.69, 0.74], "Ga23": [-0.45, -1.77, 0.46], "O160": [-0.46, 1.13, -1.65], "O251": [1.0, -1.06, -2.27], "O246": [-1.96, -0.77, -2.15], "N13": [2.93, -0.73, -0.17], "N6": [-2.94, 0.76, -0.14], "N38": [-0.43, -1.72, 2.51], "Si192": [2.52, -0.51, -1.9], "N39": [-1.31, 1.32, 2.63], "Ga56": [0.01, 0.05, 3.23], "O255": [2.26, 1.05, -2.08], "N8": [0.83, -3.18, 0.05], "N12": [-0.81, 3.19, 0.03], "N42": [1.81, 0.56, 2.7], "N5": [-2.31, -2.36, 0.02], "N14": [2.35, 2.41, 0.19]}}, "change of HSE06's formation energy in a cell of twice the area, eV": -0.03, "higher_forms_without_the_electronic_search": {"HSE06": [{"eV_higher": 0.13, "net_spin_moment_mu_B": 0, "new_bonds_angstrom": {"Ga23–O160": 1.89, "Ga24–O160": 1.91, "Ga27–O160": 1.88, "Ga157–Si206": 2.64, "Si179–O246": 1.88}, "broken_bonds_angstrom": {"N12–Ga157": 2.84, "Ga157–O160": 3.79, "O160–Si206": 3.51}}], "r²SCAN": [{"eV_higher": 0.12, "net_spin_moment_mu_B": 0, "new_bonds_angstrom": {"Ga23–O160": 1.9, "Ga24–O160": 1.91, "Ga27–O160": 1.89, "Ga157–Si206": 2.62, "Si179–O246": 1.92}, "broken_bonds_angstrom": {"N12–Ga157": 2.77, "Ga157–O160": 3.74, "O160–Si206": 3.48}}, {"eV_higher": 0.4, "net_spin_moment_mu_B": 0, "new_bonds_angstrom": {"Ga23–Ga27": 2.68, "Ga24–Si206": 2.49}}, {"eV_higher": 0.57, "net_spin_moment_mu_B": 0, "new_bonds_angstrom": {"Ga24–O160": 2.12, "Si179–O246": 1.88}}]}}], "to_add_to_HSE06's_formation_energies_eV": {"with N from GaN that is in equilibrium with the element Ga": -1.12}, "charges_tried_and_not_held": {"HSE06": {"−2": "the charge or a change of bonds went elsewhere in the stack"}, "r²SCAN": {"−2": "the charge or a change of bonds went elsewhere in the stack", "−3": "an electron lay in the stack's own empty states, wholly or in part", "−4": "the charge or a change of bonds went elsewhere in the stack"}}, "agreement_of_the_functionals": {"formation_energies_of_one_sign": "3 of 5"}, "run_times": ["r²SCAN relaxation in our DFT code, 48 runs (265 to 266 atoms): 59 to 1,877 s each on 16 vCPUs (AMD EPYC, AMD EPYC 9755, Intel Xeon, Intel Xeon 6975P-C).", "search of the defect's forms with the learned potential PET-MAD, 2 runs (265 atoms): 368 to 436 s each on 16 vCPUs (Intel Xeon).", "r²SCAN single point with a search for lower states in our DFT code, 7 runs (265 to 266 atoms): 203 to 994 s each on 16 vCPUs (AMD EPYC, Intel Xeon, Intel Xeon Platinum 8259CL).", "r²SCAN rough single points on the proposed forms in our DFT code, 8 runs (265 atoms): 127 to 269 s each on 16 vCPUs (AMD EPYC, Intel Xeon).", "relaxations with a learned potential, and not DFT, 10 runs (265 atoms): 8 to 18 s each on one shared H100.", "HSE06 relaxation in our DFT code, 5 runs (265 to 266 atoms): 324 to 752 s each on 16 vCPUs (AMD EPYC, Intel Xeon).", "HSE06 single point with a search for lower states in our DFT code (266 atoms): 41 s on one H200.", "HSE06 relaxation in our DFT code, 6 runs (265 atoms): 528 to 897 s each on 32 vCPUs (AMD EPYC, Intel Xeon).", "HSE06 single point with a search for lower states in our DFT code, 5 runs (265 atoms): 803 to 1,096 s each on 32 vCPUs (AMD EPYC, Intel Xeon).", "HISS single point with a search for lower states in our DFT code, 5 runs (265 atoms): 53 to 67 s each on one H100.", "HISS single point with a search for lower states in our DFT code (266 atoms): 93 s on one H200.", "TASK single point with a search for lower states in our DFT code, 5 runs (265 atoms): 13 to 19 s each on one H100.", "TASK single point with a search for lower states in our DFT code (266 atoms): 142 s on 16 vCPUs (AMD EPYC).", "HSE06 single point with a search for lower states in our DFT code, 5 runs (265 atoms): 41 to 100 s each on one H100.", "r²SCAN relaxation in our DFT code (266 atoms): 13 s on one H100.", "HSE06 relaxation in our DFT code (532 atoms): 36 s on one H200.", "HSE06 relaxation in our DFT code, 5 runs (531 atoms): 43 to 94 s each on one H100."]}